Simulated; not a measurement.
{"formula": "CaMnTeO6", "space_group": "P-31c", "property": "refractive index and optical absorption", "method": {"name": "r²SCAN+U by independent particles, moved to HSE06's gap, without excitons, local fields, phonons or spin–orbit coupling", "program": "dft", "known_error": "We have no test on magnets, and in our tests on 54 other crystals with direct gaps over 1.2 eV, it missed the refractive index measured below the gap by 3% on average."}, "notes": ["In a magnet one shift for all transitions is crude, and those within an ion's own shell, which colour many such crystals, are missing. If p, d or f levels of Te form a band edge, spin–orbit coupling mixes them, which can brighten a weak or forbidden transition, though not one that parity forbids.", "The onsets share the error of HSE06's gap. In our tests on 44 magnetic insulators of 3d metals, HSE06 missed the measured gap, mostly an edge of absorption, by 0.7 eV on average, and was usually too wide.", "The remaining notes are on the crystal's structure and ground state.", "In our tests on oxides, the gap in r²SCAN with a U missed measured ones by 0.5 eV on average, and was about as often too wide as too narrow.", "r²SCAN+U can choose the wrong magnetic order, or give one to a crystal that really has none."], "caution": "Some of these results are doubtful; see the notes after them.", "structure": {"cell": {"a": 5.051, "c": 10.109}, "sites": [["Ca", "2b", 0, 0, 0], ["Mn", "2c", "1/3", "2/3", 0.25], ["Te", "2d", "2/3", "1/3", 0.25], ["O", "12i", 0.0032, 0.3733, 0.145]], "relaxed_in": "r²SCAN+U (U = 1.7 eV on Mn)", "starting_structure": "a calculated one from the Alexandria database"}, "values": {"refractive_index_at_long_wavelengths": 2.01, "electronic_permittivity": 4.02, "refractive_index_at_589_nm": 2.07, "refractive_index_at_589_nm_by_polarisation": {"across c": 2.12, "along c": 1.95}, "birefringence_at_long_wavelengths": 0.151, "birefringence_at_589_nm": 0.174, "abbe_number": 23, "onset_of_direct_absorption_at_1_per_μm_eV": 4.36, "onset_above_band_gap_eV": 0.05, "onset_of_direct_absorption_at_10_per_μm_eV": 4.52, "direct_absorption_at_589_nm_per_μm": 0, "efficiency_of_an_ideal_solar_cell_0.5_μm_thick_by_direct_absorption_percent": 0.0}, "ground_state": {"method": "r²SCAN+U", "program": "dft", "energy_above_hull_meV_per_atom": 0, "magnetic_order": "antiferromagnetic"}, "notes_on_the_results": {"notes": ["Every transition is moved up by 1.28 eV, which makes the least direct gap 4.32 eV, as in HSE06. That is also its band gap.", "The transition across r²SCAN+U's least direct gap is forbidden or nearly so: its Kane energy 2|p|²/m is under 0.01 eV. The first transition at that point whose mean Kane energy is 1 eV or more lies 1.57 eV higher.", "The polarisations' onsets lie close together: their spread, from where one reaches 1 per μm to where all do, is 0.04 eV.", "Up to 11 eV, the mean ε₂, smoothed, has peaks of 4.1 at 5.5 eV, 5.0 at 6.9 eV and 3.3 at 10.6 eV.", "The order of its spins splits polarisations that the given structure makes alike, so the spread of the onsets is unsure, and the birefringence may owe something to that order."]}, "run_times": {"this_property": ["HSE06 single point with band energies (36 atoms, 18 k-points, bands at 6 k-points, spin-polarised): 91 s on 16 vCPUs (AMD EPYC).", "r²SCAN+U single point with independent-particle optics, 2 runs (36 atoms, 128 k-points, spin-polarised): 75 s (1 k-point for the optics, 94 empty bands) and 96 min (140 empty bands) on 16 vCPUs (AMD EPYC).", "Together these used 26 vCPU-hours."]}}